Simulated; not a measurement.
{"formula": "NiRh2F11", "space_group": "Iba2", "property": "refractive index and optical absorption", "method": {"name": "r²SCAN+U+rVV10 by independent particles, moved to HSE06's gap, without excitons, local fields, phonons or spin–orbit coupling", "program": "dft", "known_error": "Our tests don't cover a spectrum that fails its checks."}, "notes": ["HSE06 can hold up moments and open a false gap in a compound that is really a metal, as many with one d electron or a mixed valence are.", "Coordinates of k are in the reciprocal axes of the conventional cell.", "The remaining notes are on the crystal's structure and ground state.", "r²SCAN+U+rVV10 can choose the wrong magnetic order, or give one to a crystal that really has none.", "With a U, an order of the d orbitals can distort a crystal far more than it really does."], "caution": "Some of these results are doubtful; see the notes after them.", "values": {"refractive_index_at_589_nm": null, "onset_of_direct_absorption_at_1_per_μm_eV": null}, "structure": {"cell": {"a": 7.462, "b": 10.775, "c": 9.412}, "sites": [["Ni", "4a", 0, 0, 0], ["Rh", "8c", 0.1902, 0.4073, 0.1899], ["F", "4b", 0, 0.5, 0.2904], ["F", "8c", 0.0471, 0.3854, 0.0342], ["F", "8c", 0.1109, 0.2626, 0.2698], ["F", "8c", 0.1201, 0.1617, 0.5786], ["F", "8c", 0.1511, 0.0714, 0.8511], ["F", "8c", 0.2037, 0.0576, 0.1238]], "relaxed_in": "r²SCAN+U+rVV10 (U = 2.4 eV on Ni)", "starting_structure": "a calculated one from the Alexandria database"}, "ground_state": {"method": "r²SCAN+U+rVV10", "program": "dft", "energy_above_hull_meV_per_atom": 83, "magnetic_order": "ferromagnetic", "kind_of_order_is_decided_in_this_method": false}, "notes_on_the_results": {"notes": ["The unshifted direct gap is under 0.15 eV. The dipoles grow as one over that gap, and a shift doesn't shrink them, so the absorption near the edge can be far too high. So none of the figures in these notes is given as a value.", "Optical spectrum by independent particles, in the DFT code with r²SCAN+U+rVV10, without excitons, local fields, phonons or spin–orbit coupling. Every transition is moved up by 0.27 eV, which makes the least direct gap 0.38 eV, as in HSE06. That is also its band gap.", "The transition across r²SCAN+U+rVV10's least direct gap, at a point near k = (0.57, 0, 0), is weak: its Kane energy 2|p|²/m is 0.03 eV, as a mean over polarisations (0.09 along a, 0.00 along b and 0.00 along c). No transition at that point up to 3.0 eV higher has a mean Kane energy of 1 eV. But absorption is strong just above that gap, from transitions at other k-points, so this one doesn't describe the edge, which is given no Kane energy.", "Averaged over polarisations, absorption reaches 1 per μm (10⁴ cm⁻¹) at 0.38 eV, which is at the band gap of 0.38 eV, and 10 per μm at 0.43 eV. At 589 nm (2.10 eV) it is 0.86 per μm.", "Some polarisation reaches 1 per μm at 0.38 eV, and at 0.46 eV all of them do, a spread of 0.08 eV. By axis, it is first reached at 0.38 eV along a, 0.40 eV along b and 0.46 eV along c.", "Up to 7 eV, the mean ε₂, smoothed by 0.1 eV, has 6 peaks, of which the lowest in energy and the most prominent are 14 at 0.5 eV, 1.5 at 1.1 eV, 0.80 at 1.7 eV and 2.8 at 3.4 eV.", "With the ions held, the mean permittivity is 10.37 in the static limit, for a long-wave index of 3.22 and a birefringence of 1.906. At 589 nm the mean refractive index is 2.01 (1.89 along a, 1.92 along b and 2.20 along c), with a birefringence of 0.313. That photon's energy lies above the direct gap, so the index there is the real part of a complex one, and can change fast with the wavelength. The mean index rises by 0.3071 from 656 to 486 nm, for an Abbe number of 3.3, which doesn't count, since the crystal absorbs at or near those wavelengths.", "Sunlight (AM1.5G) offers 67.2 mA/cm² above the band gap of 0.38 eV, of which a film 500 nm thick on a mirror, with no reflection at its front, absorbs 51.4. With only the radiative loss of a perfect absorber with that gap, the film's efficiency would be 6.3%.", "The shift exceeds the gap that it corrects, so the strength of the absorption near the edge is uncertain. In a magnet one shift for all transitions is crude, and those within an ion's own shell, which colour many such crystals, are missing. Local fields would lower the index and the absorption most for light polarised perpendicular to its layers.", "The remaining notes are on the crystal's structure and ground state.", "The crystal's relaxation began in space group Ibam with 28 atoms in the primitive cell, and didn't keep that symmetry.", "The magnetic order is undecided, since an order that lay near or below parallel spins in rougher runs has no final run on this structure.", "The crystal has moments on Rh, which has no U, and in our tests on such compounds so narrow a gap in r²SCAN+U+rVV10 was typically a seventh of HSE06's.", "The ground state leaves out spin–orbit coupling, which is strong on Rh, and can change or remove the moments, and with them the order and any gap."]}, "run_times": {"this_property": ["HSE06 single point with band energies, 3 runs (28 atoms, 3×3×3 k-mesh, spin-polarised): from 2.5 min to 2.6 min (both of those: bands at 8 k-points) on 16 vCPUs (AMD EPYC), summing to 7.7 min.", "PBEsol+U single point, 5 runs (28 atoms, 2×2×2 k-mesh, spin-polarised): 29 to 44 s each on 4 vCPUs (AMD EPYC), summing to 2.8 min.", "PBEsol+U search for the lowest filling of the orbitals (28 atoms, 2×2×2 k-mesh, spin-polarised, light settings): 3.7 min on 4 vCPUs (AMD EPYC).", "r²SCAN+U+rVV10 single point with independent-particle optics (28 atoms, 96 k-points, 48-point k-mesh for the optics, 246 bands, k·p interpolation between the k-points, spin-polarised): 88 s on 16 vCPUs (AMD EPYC).", "r²SCAN+U+rVV10 single point with independent-particle optics (28 atoms, 96 k-points, 1 k-point for the optics, 63 empty bands, spin-polarised): 2.6 min on 16 vCPUs (AMD EPYC).", "Together these used 3.6 vCPU-hours."]}}